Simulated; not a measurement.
{"formula": "InAtBr2", "space_group": "C2/m", "property": "relaxed structure and formation energy", "method": {"name": "r²SCAN+rVV10", "program": "our DFT code", "known_error": "On layered crystals in our tests, it missed measured formation enthalpies by 0.08 eV per atom and volumes by 1.9% on average."}, "notes": ["A learned potential took the relaxation's first steps, and DFT finished it. No distortion of lower symmetry was looked for, except any that an order of spins or orbitals brings, so the crystal may be unstable against one.", "The values with spin–orbit coupling rest on a further run, with no atom moved. All the others leave it out. In our tests on six compounds, our DFT code and VASP differed by 0.01 eV per atom on average in the coupling's effect on the formation energy.", "The hull is built from a list of measured and predicted phases of these elements, in the same method. Most of those were relaxed by a learned potential and then loosely by DFT, which in a few left the potential's cell as it was.", "Our list of phases has no other structure of this formula, so none was compared.", "Nearly all the compounds of At from which the hull is built are copies of like elements' compounds, so a missing competing phase is likelier than usual.", "Spin–orbit coupling, left out unless a result names it, is strong in At. In our r²SCAN tests it raised four astatides' formation energies by 0.2 eV per At atom, lowered KAtF₄'s by as much, and narrowed the astatides' gaps by up to 0.9 eV.", "Astatine has no stable isotope, so this crystal is radioactive.", "The gap of a halide in r²SCAN+rVV10 is typically 25 to 35% too narrow, by our tests.", "With spin–orbit coupling a gap in r²SCAN+rVV10 is usually too narrow, so it needn't be nearer the real one than the gap without."], "values": {"formation_energy_eV_per_atom": -0.808, "energy_above_hull_meV_per_atom": 3, "band_gap_eV": 1.93, "gap_is_direct": false, "least_direct_gap_eV": 2.12, "density_g_per_cm3": 5.76, "volume_Å3_per_atom": 34.95, "magnetic_order": "none", "formation_energy_with_spin_orbit_eV_per_atom": -0.784, "band_gap_with_spin_orbit_eV": 1.38, "least_direct_gap_with_spin_orbit_eV": 1.55, "dimensions_of_bonding": 2, "is_polar": false, "nearest_neighbours_Å": {"In–Br": 2.72, "In–At": 2.97}, "neighbours": {"In": "4 Br at 2.72 Å and 2 At at 2.97 Å [InBr₄At₂ octahedron, angles 86 to 95°]", "At": "2 In at 2.97 Å (89° apart)", "Br": "2 In at 2.72 Å (94° apart)"}, "shortest_distances_of_other_pairs_Å": {"In–In": 3.98}, "lowest_mixture_of_other_formulas": [{"formula": "InBr3", "space_group": "C2/m", "share_of_atoms": 0.667, "formation_energy_eV_per_atom": -1.007, "structure_is_from": "the Materials Project"}, {"formula": "InAt3", "space_group": "C2/m", "share_of_atoms": 0.333, "formation_energy_eV_per_atom": -0.417, "structure_is_by_analogy": true}], "energy_above_that_mixture_meV_per_atom": 3}, "structure": {"cell": {"a": 6.785, "b": 12.531, "c": 6.784, "beta": 104.19}, "sites": [["In", "4g", 0, 0.1668, 0], ["At", "4i", 0.2297, 0, 0.2735], ["Br", "8j", 0.2283, 0.3193, 0.2346]], "relaxed_in": "r²SCAN+rVV10", "before_relaxation": {"source": "a guess, made by putting other elements into another crystal's structure, with its cell estimated from like compounds, by learned potentials and a fit to DFT's volumes", "space_group": "C2/m", "cell": {"a": 6.945, "b": 12.491, "c": 7.022, "beta": 105.46}, "sites": [["In", "4g", 0, 0.172, 0], ["At", "4i", 0.2286, 0, 0.2657], ["Br", "8j", 0.2361, 0.3203, 0.2281]]}}, "notes_on_the_results": {"notes": ["Through its 4 Br, In shares edges with 2 In. That count leaves out At.", "The strongest bonds, judged by their lengths, form layers, and the shortest contact between those is Br–Br at 3.94 Å.", "The formation energy is relative to fcc In, solid At₂ (a calculated form, as the solid has never been made) and solid Br₂.", "The relaxed crystal is itself among the listed phases, one built by analogy with a form of InIBr₂.", "No moments survive from a start with parallel spins.", "The band gap is indirect, from the zone-boundary point k = (0, 1, 0) to Γ. The least direct gap lies at Γ. Here k is in the reciprocal axes of the conventional cell."]}, "run_times": {"relaxation_and_ground_state": ["The learned potential PET-MAD, first guess at the structure, which DFT may not use (8 atoms): 11 s on 4 vCPUs (AMD EPYC).", "Our DFT code, r²SCAN+rVV10 single point, 2 runs (8 atoms): 25 s (3×3×3 k-mesh) and 92 s (36 k-points, spin-polarised) on 4 vCPUs (Intel Xeon).", "Our DFT code, r²SCAN+rVV10 relaxation (8 atoms, 36 k-points, 31 steps): 14 min on 4 vCPUs (Intel Xeon).", "Our DFT code, r²SCAN+rVV10 relaxation (8 atoms, 160 k-points, 13 steps): 3.0 min on 16 vCPUs (Intel Xeon).", "Our DFT code, r²SCAN+rVV10 single point with band energies (8 atoms, 36 k-points, bands at 64 k-points): 12 s on 16 vCPUs (Intel Xeon).", "Our DFT code, r²SCAN+rVV10 single point with band energies (8 atoms, 36 k-points, bands at 18 k-points): 39 s on 4 vCPUs (Intel Xeon).", "Our DFT code, r²SCAN+rVV10+SOC single point with band energies, 2 runs (8 atoms, 3×3×3 k-mesh): 38 s (bands at 12 k-points) and 1.8 min (with a search for the band edges over many further k-points) on 16 vCPUs.", "Together these used 2.6 vCPU-hours."]}}